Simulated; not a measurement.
{"material": "amorphous SiO₂/largely crystalline HfO₂ with an oxide layer of 50% Dy and 50% Ga", "family": "dipole layers between amorphous silica and largely crystalline hafnia", "design": {"dopant": "Ga", "codopant": "Dy", "share": 50}, "added_cations_1e14_per_cm2": {"Dy": 3.63, "Ga": 3.63}, "method": "Learned potentials made this structure. NEP89 quenched the two films, and PET-MAD relaxed them, and then, with every mass set to 25 u, melted the middle of the stack at 5000 K, held it at 3200 K for 4.5 ps, cooled it to 1400 K in 9 ps and then to 100 K, and relaxed it. r²SCAN in our DFT code at 500 eV (PAW, Γ point, dipole correction) then relaxed it for up to 12 steps, towards 0.12 eV/Å. Atoms tagged 0 stayed where the potentials put them, and those tagged 2 moved as one body. The undoped stacks' and crystalline oxides' values were calculated beforehand in our DFT code, with the same PAW files. A threshold shift is the vacuum step of a blank, which is the same stack with a layer of HfO₂, less this stack's. The learned potential is poor for open 4f shells, so it melted Y in place of Dy, and only the DFT relaxation tells the two apart. There Dy is trivalent, with its 4f electrons held in the core, so their levels are left out of the gap.", "check_against_measurements": "This method missed its check: for six elements, differences between mean shifts were 0.32 V off, where 0.25 was allowed and predicting no change gives 0.44. That supports a large change's direction, and not its size. The other quantities are unchecked. Measured with Dy alone, in other stacks: about −0.25 V from a 1 nm cap, of which an unknown share reached the interface (Van Elshocht et al., Journal of Vacuum Science and Technology B 27, 209, 2009). No measured shift was compared for Ga.", "limits": "There is no silicon channel, gate metal or fixed charge, and the layer was put at the interface by hand. The potentials have no explicit long-range electrostatics. PET-MAD's energies favour large dipoles more than r²SCAN's do, so it probably exaggerates differences between layers. The slab's free faces can set its gap. The melt's height is fixed by an assumed volume for each oxide, which the added thickness mostly repeats.", "note": "This is one small glass. Its step scatters from glass to glass by 0.6 to 1.2 V, depending on the layer, so only the mean of many is a prediction. A state's shares are as our DFT code divides it among the atoms, and another division would give other shares.", "caution": "Some of these results are doubtful; see the notes after them.", "zero_of_the_shifts": "The blank only adds HfO₂ to HfO₂, which should shift nothing, yet its vacuum step lies 0.26 ± 0.05 V from that of the stack with no layer, for an unknown cause. So the zero of these shifts is unsure by about that much, and those from the blank were mostly more negative than the measured ones. This layer's mean shift is negative from the blank and positive from the stack with no layer, so the calculation doesn't show which way it moves a threshold.", "threshold_shift_of_all_cells_V": {"mean": -0.204, "standard_error": 0.069, "cells": 127, "mean_from_the_stack_with_no_layer": 0.061}, "r2SCAN": {"vacuum_step_hafnia_less_silica_eV": -1.56, "slab_gap_eV": 4.076, "highest_filled_state_shares": {"O": 0.96, "Si": 0.02, "Hf": 0.0, "Dy": 0.01, "Ga": 0.0}, "lowest_empty_state_shares": {"O": 0.48, "Si": 0.02, "Hf": 0.4, "Dy": 0.03, "Ga": 0.07}, "threshold_shift_V": 0.06, "largest_force_left_eV_per_angstrom": 0.073, "dopants": {"Dy": {"effective_coordination_number": 4.84, "oxygen_bond_angstrom": 2.233, "share_of_its_oxygens_on_Si": 0.36, "share_of_its_oxygens_on_Hf": 0.5}, "Ga": {"effective_coordination_number": 4.14, "oxygen_bond_angstrom": 1.887, "share_of_its_oxygens_on_Si": 0.46, "share_of_its_oxygens_on_Hf": 0.54}}, "Si_O_Si_bridges": 42, "oxygens_on_one_Si": 12, "O_O_bonds": 0}, "structure_from_the_learned_potentials": {"cell_angstrom": [10.5, 10.5, 29.0], "elements": "O Si O O O O Si O O O Si O O O Si O O Si O Si O Si O O O Si O Si Si O Si Si O O O O Si O O O O O Si O O O O O Si Si Si Si O O O O O O O O Si O O Si Si Si O O Si O Si O O Hf O Hf Hf Hf Hf O Hf O Hf Hf O O Hf O Hf O Hf O Hf O O Hf O O O Hf O Hf O O O O O O O O O O Hf O O O O O O O O O O O Hf Hf Hf O Hf O O Hf O O O O Hf O Hf O Hf O O O O Dy Ga O O Ga O O O Ga O Dy O O O Dy Ga O Dy O", "tags": "01010000100110100100010101110100001000111101111011010101101111101001001111221122122112121211222211111221222112212122211112221221111212111222212111111111111111111111", "positions_angstrom": [[2.121, 7.28, 5.297], [6.406, 9.034, 10.007], [10.264, 1.556, 8.032], [4.734, 2.803, 15.547], [2.691, 8.242, 7.787], [8.355, 8.876, 6.852], [4.831, 10.38, 6.181], [0.05, 10.174, 6.071], [5.756, 10.253, 10.959], [6.27, 8.581, 8.42], [0.687, 0.964, 6.808], [3.008, 7.672, 12.093], [1.393, 2.466, 9.941], [10.127, 7.461, 5.668], [1.797, 6.785, 11.538], [0.096, 8.623, 8.084], [5.405, 4.219, 6.447], [5.442, 6.189, 10.152], [1.073, 3.748, 7.637], [0.381, 2.865, 8.791], [3.674, 9.359, 5.602], [8.966, 2.934, 11.118], [3.021, 3.514, 5.774], [7.997, 9.277, 10.353], [0.8, 4.905, 5.313], [3.672, 3.96, 15.977], [4.623, 5.343, 16.079], [5.635, 1.535, 15.079], [0.868, 6.426, 5.881], [5.62, 7.74, 10.544], [1.425, 3.586, 6.062], [3.498, 0.993, 8.404], [4.831, 1.484, 5.707], [4.603, 10.494, 7.773], [6.589, 5.534, 11.075], [6.742, 6.724, 6.69], [9.913, 8.779, 6.622], [4.023, 2.496, 8.006], [3.291, 0.772, 9.984], [3.601, 3.158, 10.952], [7.591, 10.273, 12.792], [7.43, 3.299, 11.686], [6.857, 8.356, 6.934], [3.965, 5.774, 10.619], [2.123, 5.165, 12.059], [9.545, 3.429, 9.629], [7.06, 4.96, 13.813], [1.055, 6.288, 7.5], [3.643, 4.591, 11.638], [8.639, 10.277, 11.485], [1.317, 7.613, 8.39], [0.162, 8.626, 13.108], [0.813, 2.128, 5.659], [0.438, 7.2, 12.376], [2.126, 0.716, 7.551], [5.557, 1.264, 13.444], [2.062, 1.6, 12.374], [6.137, 9.443, 5.938], [8.868, 1.283, 10.991], [1.472, 7.124, 9.957], [5.924, 10.4, 12.606], [9.961, 3.49, 12.218], [4.892, 4.42, 12.676], [5.452, 5.758, 7.06], [6.533, 4.503, 12.338], [3.242, 7.932, 6.269], [4.287, 6.706, 6.454], [5.046, 9.27, 13.355], [4.372, 2.923, 6.462], [5.309, 5.519, 8.667], [2.56, 1.918, 10.901], [10.07, 9.725, 12.04], [3.216, 3.964, 17.61], [9.371, 8.27, 19.696], [2.561, 3.341, 21.682], [4.312, 4.755, 22.168], [4.388, 5.616, 18.372], [9.609, 3.073, 19.495], [4.311, 10.002, 22.181], [6.066, 5.867, 21.887], [5.941, 8.25, 19.577], [9.56, 3.337, 21.686], [0.811, 4.752, 22.168], [2.532, 8.21, 19.601], [0.946, 4.477, 19.741], [2.561, 0.615, 21.885], [7.684, 5.631, 18.478], [4.31, 8.628, 23.653], [0.866, 0.318, 18.258], [7.807, 3.38, 23.64], [4.286, 0.39, 18.281], [0.618, 10.264, 16.256], [9.562, 2.086, 23.27], [2.56, 8.589, 21.698], [4.308, 3.383, 23.638], [0.812, 10.001, 22.181], [9.619, 9.722, 18.421], [6.047, 6.763, 18.092], [0.758, 1.926, 19.618], [0.62, 5.998, 18.102], [4.252, 9.707, 19.989], [7.813, 4.753, 22.171], [0.811, 6.187, 23.698], [7.678, 7.13, 19.965], [4.312, 0.944, 23.698], [6.058, 3.343, 21.684], [6.059, 8.59, 21.698], [9.234, 6.978, 18.057], [7.921, 4.414, 20.072], [0.812, 0.943, 23.699], [0.814, 3.381, 23.638], [5.501, 9.216, 17.807], [2.562, 7.334, 23.277], [0.663, 7.226, 19.688], [7.817, 6.187, 23.701], [9.561, 0.61, 21.89], [6.063, 0.615, 21.887], [0.628, 7.246, 16.42], [9.552, 4.424, 17.913], [4.286, 1.884, 19.789], [1.041, 9.744, 20.052], [9.563, 5.865, 21.883], [9.559, 8.586, 21.696], [4.311, 6.188, 23.697], [6.116, 2.849, 19.63], [7.81, 10.0, 22.183], [6.062, 2.091, 23.268], [2.393, 4.012, 15.055], [2.587, 3.009, 19.451], [7.946, 1.9, 19.761], [4.944, 0.284, 15.898], [2.562, 2.091, 23.267], [2.486, 9.374, 17.899], [2.56, 5.867, 21.882], [6.156, 4.202, 18.182], [1.514, 9.139, 13.893], [7.889, 0.382, 18.195], [7.812, 0.942, 23.703], [9.563, 7.333, 23.277], [0.812, 8.628, 23.653], [6.063, 7.336, 23.279], [4.285, 7.127, 19.891], [7.807, 8.627, 23.654], [4.216, 4.431, 20.01], [6.438, 7.661, 15.335], [8.597, 3.4, 16.023], [6.235, 5.82, 15.255], [10.043, 2.41, 14.865], [7.594, 9.686, 19.907], [1.707, 8.736, 16.056], [6.079, 1.347, 18.154], [7.794, 5.53, 16.297], [9.362, 1.733, 17.631], [5.24, 8.921, 15.92], [2.581, 1.467, 17.975], [8.68, 7.725, 16.006], [8.0, 9.8, 16.434], [9.536, 8.639, 14.268], [2.577, 6.553, 18.177], [1.083, 3.176, 13.497], [3.323, 8.67, 13.54], [3.472, 8.382, 15.405], [9.294, 0.353, 15.041], [7.217, 1.807, 15.429]]}, "structure_after_r2SCAN": {"cell_angstrom": [10.5, 10.5, 29.0], "elements": "O Si O O O O Si O O O Si O O O Si O O Si O Si O Si O O O Si O Si Si O Si Si O O O O Si O O O O O Si O O O O O Si Si Si Si O O O O O O O O Si O O Si Si Si O O Si O Si O O Hf O Hf Hf Hf Hf O Hf O Hf Hf O O Hf O Hf O Hf O Hf O O Hf O O O Hf O Hf O O O O O O O O O O Hf O O O O O O O O O O O Hf Hf Hf O Hf O O Hf O O O O Hf O Hf O Hf O O O O Dy Ga O O Ga O O O Ga O Dy O O O Dy Ga O Dy O", "tags": "01010000100110100100010101110100001000111101111011010101101111101001001111221122122112121211222211111221222112212122211112221221111212111222212111111111111111111111", "positions_angstrom": [[2.121, 7.28, 5.297], [6.485, 8.952, 9.975], [10.264, 1.556, 8.032], [4.712, 2.641, 15.315], [2.691, 8.242, 7.787], [8.355, 8.876, 6.852], [4.831, 10.38, 6.181], [0.05, 10.174, 6.071], [5.803, 10.194, 10.828], [6.27, 8.581, 8.42], [0.687, 0.964, 6.808], [3.065, 7.61, 11.922], [1.4, 2.494, 9.943], [10.127, 7.461, 5.668], [1.839, 6.697, 11.46], [0.096, 8.623, 8.084], [5.405, 4.219, 6.447], [5.532, 6.095, 10.169], [1.073, 3.748, 7.637], [0.381, 2.865, 8.791], [3.674, 9.359, 5.602], [8.945, 2.88, 11.012], [3.021, 3.514, 5.774], [8.079, 9.226, 10.257], [0.8, 4.905, 5.313], [3.679, 3.822, 15.701], [4.646, 5.181, 15.819], [5.612, 1.385, 14.862], [0.868, 6.426, 5.881], [5.816, 7.623, 10.583], [1.425, 3.586, 6.062], [3.498, 0.993, 8.404], [4.831, 1.484, 5.707], [4.603, 10.494, 7.773], [6.665, 5.357, 11.052], [6.742, 6.724, 6.69], [9.913, 8.779, 6.622], [4.023, 2.496, 8.006], [3.266, 0.717, 9.969], [3.587, 3.036, 11.05], [7.67, 10.259, 12.653], [7.367, 3.054, 11.537], [6.857, 8.356, 6.934], [4.062, 5.669, 10.644], [2.151, 5.1, 11.996], [9.522, 3.435, 9.556], [7.148, 4.59, 13.748], [1.055, 6.288, 7.5], [3.672, 4.503, 11.65], [8.741, 10.232, 11.357], [1.317, 7.613, 8.39], [0.232, 8.552, 12.95], [0.813, 2.128, 5.659], [0.48, 7.101, 12.282], [2.126, 0.716, 7.551], [5.529, 1.191, 13.222], [1.935, 1.43, 12.307], [6.137, 9.443, 5.938], [9.011, 1.23, 10.872], [1.486, 7.059, 9.907], [5.998, 10.336, 12.453], [9.857, 3.552, 12.117], [4.936, 4.325, 12.673], [5.452, 5.758, 7.06], [6.559, 4.272, 12.259], [3.242, 7.932, 6.269], [4.287, 6.706, 6.454], [5.166, 9.172, 13.211], [4.372, 2.923, 6.462], [5.309, 5.519, 8.667], [2.519, 1.829, 10.893], [10.17, 9.659, 11.882], [3.216, 3.764, 17.313], [9.438, 8.052, 19.361], [2.583, 3.054, 21.346], [4.333, 4.468, 21.832], [4.423, 5.399, 18.075], [9.607, 2.82, 19.139], [4.333, 9.716, 21.845], [6.087, 5.58, 21.552], [5.981, 8.012, 19.258], [9.582, 3.051, 21.35], [0.833, 4.466, 21.832], [2.568, 7.947, 19.276], [0.965, 4.217, 19.416], [2.583, 0.328, 21.549], [7.735, 5.426, 18.188], [4.332, 8.342, 23.317], [0.884, 0.071, 17.943], [7.829, 3.093, 23.305], [4.294, 0.162, 17.962], [0.627, 10.077, 15.97], [9.584, 1.8, 22.934], [2.582, 8.302, 21.362], [4.33, 3.096, 23.303], [0.834, 9.714, 21.845], [9.617, 9.494, 18.059], [6.086, 6.54, 17.786], [0.751, 1.669, 19.281], [0.658, 5.761, 17.772], [4.271, 9.448, 19.663], [7.835, 4.466, 21.835], [0.833, 5.9, 23.363], [7.732, 6.9, 19.656], [4.334, 0.657, 23.362], [6.08, 3.056, 21.348], [6.081, 8.304, 21.362], [9.293, 6.755, 17.761], [7.942, 4.158, 19.743], [0.834, 0.656, 23.364], [0.836, 3.095, 23.303], [5.545, 9.002, 17.502], [2.583, 7.047, 22.941], [0.707, 6.962, 19.366], [7.839, 5.9, 23.366], [9.583, 0.323, 21.554], [6.085, 0.329, 21.552], [0.674, 7.049, 16.119], [9.572, 4.201, 17.581], [4.288, 1.634, 19.465], [1.015, 9.454, 19.72], [9.584, 5.578, 21.548], [9.581, 8.3, 21.36], [4.333, 5.901, 23.361], [6.118, 2.625, 19.288], [7.832, 9.714, 21.847], [6.084, 1.804, 22.932], [2.414, 3.94, 14.774], [2.593, 2.756, 19.123], [7.949, 1.654, 19.46], [4.925, 0.116, 15.645], [2.584, 1.805, 22.931], [2.501, 9.143, 17.59], [2.582, 5.58, 21.547], [6.222, 3.97, 17.825], [1.599, 9.036, 13.716], [7.88, 0.167, 17.91], [7.834, 0.655, 23.367], [9.585, 7.046, 22.941], [0.833, 8.342, 23.317], [6.085, 7.049, 22.943], [4.326, 6.874, 19.58], [7.828, 8.34, 23.319], [4.277, 4.16, 19.677], [6.499, 7.472, 15.008], [8.49, 3.283, 15.688], [6.272, 5.655, 15.04], [10.015, 2.292, 14.64], [7.628, 9.438, 19.598], [1.75, 8.544, 15.76], [6.08, 1.13, 17.847], [7.854, 5.429, 16.039], [9.304, 1.522, 17.29], [5.336, 8.758, 15.614], [2.589, 1.241, 17.65], [8.72, 7.585, 15.76], [7.928, 9.612, 16.13], [9.577, 8.561, 14.066], [2.617, 6.327, 17.864], [1.015, 3.089, 13.33], [3.422, 8.586, 13.353], [3.556, 8.203, 15.17], [9.277, 0.236, 14.838], [7.194, 1.612, 15.191]]}, "notes_on_the_results": {"known_limit": "Where our DFT code holds a lanthanide's 4f shell in the core, it uses pslibrary's PAW files with an added f projector. That projector was set by agreement with VASP, so a repeat in VASP isn't wholly independent. "}, "run_times": ["melt and quench of 2 cells with the learned potential PET-MAD, 64 runs (164 atoms): 2,379 to 7,115 s each on 4 vCPUs (AMD EPYC, Intel Xeon).", "r²SCAN relaxation in our DFT code, 128 runs (164 atoms): 133 to 1,207 s each on 16 vCPUs (AMD EPYC, Intel Xeon).", "HSE06 single point in our DFT code, 4 runs (164 atoms): 446 to 975 s each on 16 vCPUs (AMD EPYC, Intel Xeon)."]}